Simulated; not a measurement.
{"material": "amorphous Ga₀.₉Mg₀.₁O₁.₄₅ on Ge", "family": "amorphous insulators on silicon, germanium and other cubic channels", "design": {"channel": "Ge", "host": "Ga", "guest": "Mg", "share": 0.1, "nitrogen": 0}, "what": "one periodic stack of amorphous Ga₀.₉Mg₀.₁O₁.₄₅ and Ge(001), with two interfaces", "formula": "Ga56Mg6Ge88O106", "method": "A stack is periodic, with two abrupt interfaces on Ge(001), and has no native oxide, interlayer, hydrogen or fixed charge. The insulator has just enough extra anions to take the electrons of the faces' cut bonds. The insulator was melted and quenched between the faces by the learned potential PET-MAD, with every mass set to 25 u, under restraints that keep the channel whole, its back bonds free of anions, the anions apart and the film unpolarised. Then r²SCAN relaxed it for up to about eight steps at one k-point, with the channel's inner planes held, and lined up the two sides by the potentials at their atoms. The insulator's edges are medians over 6 cells of the glass alone, which PET-MAD quenched and r²SCAN relaxed. They are from PBE0 with 1/ε∞ of exact exchange, in one snapshot of PET-MAD's zero-point and 300 K vibrations. The channel's edges are HSE06's at r²SCAN's lattice, with the valence edge raised as spin–orbit coupling raises r²SCAN's. The code is our DFT code, but for the channel's lattice and spin–orbit shift and the glass's ε∞, which are VASP's.", "check_against_measurements": {"summary": "This method failed its check, against internal photoemission from one group on 12 channels and photoemission from seven groups on silicon. Between channels, a change in the insulator's conduction edge over the channel's valence edge was 0.68 eV off (root mean square), where 0.5 was allowed and predicting no change gives 0.70. A change of insulator was 0.69 eV off for electrons, against 0.64, and 0.87 for holes, against 0.92. Without silica, both were about twice as far off as predicting no change. Against internal photoemission, the conduction edges of insulators other than silica lay 0.5 eV too low on silicon, on average, and 0.5 eV too high on germanium. Barriers for holes were 0.7 eV too high on average, and Al₂O₃'s and HfO₂'s on silicon 0.9 to 2.3 eV too high. Nine of the alloy channels weren't compared, SiGe among them. The channel's gap, which the barrier for electrons subtracts, is unchecked, as are the density, the permittivity and the bonds.", "properties": {}}, "caveats": ["The potential feels no long-range field, and it sets where the ions near the interface end up, and so the interface's dipole. Melting eight pairs again in r²SCAN moved their mean barriers by up to 0.7 eV, and the standard errors leave that out.", "A stack has a gap if r²SCAN gives it over 0.3 eV at its one k-point. The others are averaged in, and the mean is unsound if they are the majority.", "By our own rule, a cell is partly crystallised if its cations' strongest Bragg peak is over half a perfect crystal's. Glassy ones have 0.15 to 0.4 of it, and some lie between.", "The hybrid's gaps of these glasses can miss those of real films by about 2 eV either way. Silica's is 9.9 eV against a measured 8.9 (Afanas'ev and Stesmans, 2000)."], "this_stack": {"electron_barrier_ev": 0.155, "hole_barrier_ev": 4.052, "r2scan_gap_at_one_k_point_ev": 0.558}, "mean_of_all_stacks": {"electron_barrier_ev": 0.499, "hole_barrier_ev": 3.71, "percent_with_a_gap": 90.0}, "partly_crystallised": false, "strongest_bragg_peak_of_the_cations": 0.217, "mean_atom_of_the_channel_faces": {"bonds_to_insulator_anions": 2.188, "bonds_to_insulator_cations": 0.062, "bonds_along_the_face": 0.0, "share_with_under_four_bonds": 0.0}, "largest_force_left_ev_angstrom": 0.101, "quench_ps": 15.0, "structure_from_learned_potential": {"lattice_angstrom": [[11.361, 0.0, 0.0], [0.0, 11.361, 0.0], [0.0, 0.0, 32.186]], "sites_fractional": [["Ge", 0.0256, 0.0185, 0.4397], ["Ge", 0.2288, 0.2352, 0.4426], ["Ge", 0.9824, 0.5038, 0.4436], ["Ge", 0.2353, 0.7312, 0.4413], ["Ge", 0.4785, 0.9897, 0.444], ["Ge", 0.7762, 0.277, 0.4419], ["Ge", 0.5264, 0.5123, 0.4426], ["Ge", 0.7326, 0.7315, 0.4424], ["Ge", 0.1184, 0.3802, 0.4004], ["Ge", 0.3682, 0.1227, 0.398], ["Ge", 0.128, 0.8728, 0.3967], ["Ge", 0.3813, 0.6222, 0.3996], ["Ge", 0.6275, 0.3719, 0.397], ["Ge", 0.8769, 0.1257, 0.3988], ["Ge", 0.6206, 0.8781, 0.4008], ["Ge", 0.8704, 0.6281, 0.3959], ["Ge", 0.0006, 0.2516, 0.3543], ["Ge", 0.2496, 0.999, 0.3527], ["Ge", 0.9995, 0.7504, 0.3535], ["Ge", 0.2502, 0.4996, 0.3557], ["Ge", 0.4978, 0.2471, 0.3549], ["Ge", 0.7488, 0.9996, 0.3558], ["Ge", 0.5015, 0.7511, 0.3548], ["Ge", 0.7492, 0.4989, 0.3527], ["Ge", 0.125, 0.125, 0.3089], ["Ge", 0.375, 0.375, 0.3089], ["Ge", 0.125, 0.625, 0.3089], ["Ge", 0.375, 0.875, 0.3089], ["Ge", 0.625, 0.125, 0.3089], ["Ge", 0.875, 0.375, 0.3089], ["Ge", 0.625, 0.625, 0.3089], ["Ge", 0.875, 0.875, 0.3089], ["Ge", 0.0, 0.0, 0.2647], ["Ge", 0.25, 0.25, 0.2647], ["Ge", 0.0, 0.5, 0.2647], ["Ge", 0.25, 0.75, 0.2647], ["Ge", 0.5, 0.0, 0.2647], ["Ge", 0.75, 0.25, 0.2647], ["Ge", 0.5, 0.5, 0.2647], ["Ge", 0.75, 0.75, 0.2647], ["Ge", 0.125, 0.375, 0.2206], ["Ge", 0.375, 0.125, 0.2206], ["Ge", 0.125, 0.875, 0.2206], ["Ge", 0.375, 0.625, 0.2206], ["Ge", 0.625, 0.375, 0.2206], ["Ge", 0.875, 0.125, 0.2206], ["Ge", 0.625, 0.875, 0.2206], ["Ge", 0.875, 0.625, 0.2206], ["Ge", 0.0, 0.25, 0.1765], ["Ge", 0.25, 0.0, 0.1765], ["Ge", 0.0, 0.75, 0.1765], ["Ge", 0.25, 0.5, 0.1765], ["Ge", 0.5, 0.25, 0.1765], ["Ge", 0.75, 0.0, 0.1765], ["Ge", 0.5, 0.75, 0.1765], ["Ge", 0.75, 0.5, 0.1765], ["Ge", 0.125, 0.125, 0.1324], ["Ge", 0.375, 0.375, 0.1324], ["Ge", 0.125, 0.625, 0.1324], ["Ge", 0.375, 0.875, 0.1324], ["Ge", 0.625, 0.125, 0.1324], ["Ge", 0.875, 0.375, 0.1324], ["Ge", 0.625, 0.625, 0.1324], ["Ge", 0.875, 0.875, 0.1324], ["Ge", 0.9968, 0.9991, 0.0873], ["Ge", 0.2563, 0.2509, 0.0846], ["Ge", 0.0032, 0.4942, 0.0853], ["Ge", 0.2531, 0.7453, 0.0898], ["Ge", 0.504, 0.0001, 0.0866], ["Ge", 0.7506, 0.2479, 0.0866], ["Ge", 0.5068, 0.4914, 0.0874], ["Ge", 0.7563, 0.7457, 0.0876], ["Ge", 0.1352, 0.3739, 0.0377], ["Ge", 0.3771, 0.1192, 0.0389], ["Ge", 0.1158, 0.8594, 0.0475], ["Ge", 0.3648, 0.6083, 0.0471], ["Ge", 0.6032, 0.341, 0.041], ["Ge", 0.8808, 0.1263, 0.0407], ["Ge", 0.6371, 0.8769, 0.0448], ["Ge", 0.858, 0.6003, 0.0418], ["Ge", 0.0188, 0.2372, 0.9938], ["Ge", 0.2183, 0.9995, 0.0047], ["Ge", 0.9999, 0.7195, 0.0035], ["Ge", 0.2372, 0.518, 0.9869], ["Ge", 0.5036, 0.1765, 0.9762], ["Ge", 0.743, 0.0167, 0.9943], ["Ge", 0.4997, 0.742, 0.0129], ["Ge", 0.7589, 0.4354, 0.9977], ["O", 0.5987, 0.9371, 0.7856], ["O", 0.8832, 0.3614, 0.7869], ["O", 0.8521, 0.6614, 0.5772], ["O", 0.4098, 0.3908, 0.5649], ["O", 0.809, 0.0418, 0.6327], ["O", 0.7284, 0.6787, 0.9028], ["Ga", 0.9192, 0.7562, 0.8099], ["Ga", 0.2601, 0.8295, 0.6332], ["Ga", 0.0386, 0.4015, 0.8126], ["Ga", 0.8999, 0.4467, 0.6863], ["O", 0.2297, 0.9565, 0.5407], ["O", 0.8237, 0.8069, 0.7657], ["O", 0.4619, 0.0689, 0.9356], ["Ga", 0.1169, 0.5109, 0.6033], ["Ga", 0.2213, 0.8491, 0.747], ["O", 0.9509, 0.9201, 0.5679], ["Ga", 0.343, 0.5016, 0.9051], ["O", 0.6316, 0.6194, 0.4576], ["Mg", 0.1741, 0.6655, 0.8316], ["Ga", 0.0356, 0.6408, 0.9225], ["Ga", 0.8291, 0.0367, 0.5756], ["Ga", 0.1293, 0.6195, 0.511], ["Ga", 0.8034, 0.5678, 0.872], ["O", 0.7053, 0.443, 0.8631], ["Ga", 0.3236, 0.3293, 0.8063], ["O", 0.3946, 0.8864, 0.4715], ["O", 0.4234, 0.8399, 0.8945], ["Ga", 0.1305, 0.3322, 0.7286], ["O", 0.8443, 0.7895, 0.6646], ["O", 0.5015, 0.55, 0.893], ["O", 0.5652, 0.3305, 0.7199], ["O", 0.8854, 0.1785, 0.557], ["O", 0.443, 0.0684, 0.8475], ["Ga", 0.4298, 0.6985, 0.8646], ["O", 0.4291, 0.5318, 0.7034], ["Ga", 0.8547, 0.5128, 0.6035], ["Ga", 0.6094, 0.1056, 0.8353], ["O", 0.0899, 0.8065, 0.6258], ["O", 0.0432, 0.201, 0.7202], ["Mg", 0.9159, 0.1438, 0.6696], ["O", 0.5592, 0.6806, 0.8298], ["O", 0.489, 0.0822, 0.7078], ["Ga", 0.7547, 0.9564, 0.7634], ["O", 0.2638, 0.1151, 0.6888], ["Ga", 0.5577, 0.4634, 0.5427], ["O", 0.3664, 0.8075, 0.818], ["Ga", 0.7383, 0.9107, 0.6561], ["O", 0.8056, 0.2455, 0.906], ["O", 0.1271, 0.1249, 0.4587], ["O", 0.7955, 0.7469, 0.492], ["O", 0.3676, 0.934, 0.7486], ["O", 0.5597, 0.0969, 0.4701], ["Ga", 0.9826, 0.7629, 0.5855], ["Ga", 0.1728, 0.3075, 0.8981], ["Ga", 0.4758, 0.2578, 0.5944], ["O", 0.1348, 0.6063, 0.4509], ["O", 0.3091, 0.2031, 0.6151], ["O", 0.8908, 0.3686, 0.9778], ["O", 0.0425, 0.2584, 0.9381], ["O", 0.5361, 0.1209, 0.6263], ["Ga", 0.021, 0.2577, 0.5779], ["Ga", 0.8569, 0.7214, 0.7158], ["O", 0.8283, 0.5629, 0.7235], ["O", 0.3171, 0.7474, 0.5808], ["O", 0.7237, 0.4893, 0.5382], ["O", 0.6576, 0.171, 0.7797], ["O", 0.3245, 0.3329, 0.8642], ["O", 0.1434, 0.373, 0.5722], ["O", 0.9961, 0.0231, 0.8959], ["O", 0.7872, 0.9769, 0.9421], ["O", 0.9706, 0.56, 0.4978], ["Ga", 0.3455, 0.5842, 0.5753], ["Ga", 0.3429, 0.8475, 0.5263], ["O", 0.2038, 0.4416, 0.9289], ["O", 0.2367, 0.9453, 0.9515], ["Ga", 0.0585, 0.8769, 0.8633], ["O", 0.9078, 0.3903, 0.5703], ["O", 0.8525, 0.6065, 0.8183], ["O", 0.0779, 0.8015, 0.8061], ["O", 0.3317, 0.9749, 0.6188], ["Mg", 0.6543, 0.338, 0.6682], ["O", 0.5665, 0.244, 0.8634], ["O", 0.2615, 0.6899, 0.7434], ["Ga", 0.8099, 0.2317, 0.7587], ["O", 0.1074, 0.0958, 0.982], ["O", 0.2409, 0.3502, 0.6853], ["Ga", 0.517, 0.79, 0.7925], ["Ga", 0.55, 0.9981, 0.5857], ["O", 0.6904, 0.4537, 0.9462], ["Ga", 0.5982, 0.156, 0.52], ["O", 0.0184, 0.7329, 0.7189], ["Ga", 0.5272, 0.9316, 0.7279], ["O", 0.496, 0.3582, 0.641], ["Mg", 0.1051, 0.6021, 0.7421], ["O", 0.2546, 0.1716, 0.91], ["O", 0.9446, 0.7542, 0.9525], ["Ga", 0.8376, 0.0809, 0.8975], ["O", 0.5083, 0.6047, 0.5772], ["O", 0.8145, 0.2786, 0.7024], ["O", 0.5011, 0.2891, 0.9363], ["O", 0.9873, 0.9602, 0.4879], ["O", 0.7418, 0.0383, 0.8545], ["Mg", 0.5638, 0.5024, 0.8325], ["O", 0.4865, 0.8707, 0.5557], ["O", 0.264, 0.5354, 0.5279], ["O", 0.9695, 0.9872, 0.695], ["Ga", 0.3986, 0.0869, 0.6557], ["Ga", 0.1864, 0.221, 0.6533], ["O", 0.4915, 0.4525, 0.4907], ["O", 0.4308, 0.4415, 0.7939], ["O", 0.6434, 0.5049, 0.777], ["O", 0.2009, 0.8677, 0.6891], ["Ga", 0.399, 0.9191, 0.9427], ["O", 0.3051, 0.5972, 0.8607], ["O", 0.6189, 0.2942, 0.5595], ["O", 0.2822, 0.2744, 0.4916], ["O", 0.0347, 0.2284, 0.6357], ["Ga", 0.419, 0.1935, 0.8906], ["O", 0.086, 0.641, 0.5671], ["Ga", 0.2965, 0.08, 0.7435], ["O", 0.0846, 0.5496, 0.8001], ["Ga", 0.3489, 0.9372, 0.852], ["O", 0.3766, 0.201, 0.7717], ["Ga", 0.4933, 0.7617, 0.6009], ["O", 0.8772, 0.3857, 0.459], ["O", 0.9339, 0.5207, 0.9043], ["O", 0.6069, 0.873, 0.6233], ["O", 0.3605, 0.5678, 0.9584], ["O", 0.1972, 0.9657, 0.8678], ["O", 0.1094, 0.619, 0.9754], ["O", 0.4452, 0.1252, 0.5534], ["O", 0.9899, 0.5187, 0.6384], ["Ga", 0.801, 0.5045, 0.7767], ["Ga", 0.2726, 0.3736, 0.5339], ["Ga", 0.5268, 0.1976, 0.7464], ["O", 0.2726, 0.5286, 0.6245], ["Ga", 0.823, 0.6124, 0.5208], ["O", 0.1603, 0.0021, 0.7652], ["Mg", 0.8184, 0.8204, 0.9155], ["O", 0.8987, 0.8291, 0.8603], ["Ga", 0.6138, 0.5952, 0.9318], ["Ga", 0.5163, 0.4634, 0.7462], ["O", 0.7725, 0.4499, 0.6474], ["Ga", 0.038, 0.8488, 0.6782], ["Ga", 0.0219, 0.055, 0.743], ["O", 0.4142, 0.8613, 0.9937], ["Ga", 0.1444, 0.0543, 0.9194], ["O", 0.3998, 0.7521, 0.6544], ["O", 0.5991, 0.6911, 0.9749], ["Ga", 0.927, 0.3557, 0.9163], ["O", 0.6866, 0.9468, 0.7099], ["O", 0.8708, 0.0763, 0.7681], ["O", 0.7282, 0.2433, 0.4937], ["O", 0.17, 0.3249, 0.7848], ["Ga", 0.0703, 0.9987, 0.5339], ["O", 0.5187, 0.7617, 0.7352], ["O", 0.6786, 0.0419, 0.553], ["O", 0.655, 0.1439, 0.9831], ["O", 0.0356, 0.4562, 0.719], ["Ga", 0.3666, 0.4351, 0.6604], ["Ga", 0.7852, 0.3199, 0.5416], ["O", 0.1105, 0.7275, 0.8848], ["Ga", 0.2849, 0.0831, 0.5721], ["O", 0.1239, 0.1349, 0.5603], ["Ga", 0.3916, 0.691, 0.7073], ["Ga", 0.6571, 0.3275, 0.9028], ["O", 0.2273, 0.7536, 0.4972], ["O", 0.04, 0.3357, 0.8645]]}, "structure_after_r2scan": {"lattice_angstrom": [[11.361, 0.0, 0.0], [0.0, 11.361, 0.0], [0.0, 0.0, 32.186]], "sites_fractional": [["Ge", 0.0251, 0.0236, 0.4381], ["Ge", 0.228, 0.2394, 0.4418], ["Ge", 0.9786, 0.5078, 0.4419], ["Ge", 0.2349, 0.7387, 0.439], ["Ge", 0.4818, 0.9957, 0.4422], ["Ge", 0.7746, 0.2828, 0.4407], ["Ge", 0.5282, 0.5188, 0.4418], ["Ge", 0.7323, 0.737, 0.4396], ["Ge", 0.118, 0.3843, 0.4008], ["Ge", 0.3675, 0.1267, 0.398], ["Ge", 0.1265, 0.8783, 0.3956], ["Ge", 0.3816, 0.6272, 0.3998], ["Ge", 0.6253, 0.3758, 0.3969], ["Ge", 0.8752, 0.1299, 0.3991], ["Ge", 0.6203, 0.8826, 0.3997], ["Ge", 0.8696, 0.6324, 0.3946], ["Ge", 0.0017, 0.2533, 0.354], ["Ge", 0.2511, 0.0015, 0.3518], ["Ge", 0.0008, 0.752, 0.3523], ["Ge", 0.2515, 0.5014, 0.3553], ["Ge", 0.4985, 0.2483, 0.3539], ["Ge", 0.7504, 0.0015, 0.3546], ["Ge", 0.5025, 0.7525, 0.3539], ["Ge", 0.7494, 0.4999, 0.352], ["Ge", 0.125, 0.125, 0.3089], ["Ge", 0.375, 0.375, 0.3089], ["Ge", 0.125, 0.625, 0.3089], ["Ge", 0.375, 0.875, 0.3089], ["Ge", 0.625, 0.125, 0.3089], ["Ge", 0.875, 0.375, 0.3089], ["Ge", 0.625, 0.625, 0.3089], ["Ge", 0.875, 0.875, 0.3089], ["Ge", 0.0, 0.0, 0.2647], ["Ge", 0.25, 0.25, 0.2647], ["Ge", 0.0, 0.5, 0.2647], ["Ge", 0.25, 0.75, 0.2647], ["Ge", 0.5, 0.0, 0.2647], ["Ge", 0.75, 0.25, 0.2647], ["Ge", 0.5, 0.5, 0.2647], ["Ge", 0.75, 0.75, 0.2647], ["Ge", 0.125, 0.375, 0.2206], ["Ge", 0.375, 0.125, 0.2206], ["Ge", 0.125, 0.875, 0.2206], ["Ge", 0.375, 0.625, 0.2206], ["Ge", 0.625, 0.375, 0.2206], ["Ge", 0.875, 0.125, 0.2206], ["Ge", 0.625, 0.875, 0.2206], ["Ge", 0.875, 0.625, 0.2206], ["Ge", 0.0, 0.25, 0.1765], ["Ge", 0.25, 0.0, 0.1765], ["Ge", 0.0, 0.75, 0.1765], ["Ge", 0.25, 0.5, 0.1765], ["Ge", 0.5, 0.25, 0.1765], ["Ge", 0.75, 0.0, 0.1765], ["Ge", 0.5, 0.75, 0.1765], ["Ge", 0.75, 0.5, 0.1765], ["Ge", 0.125, 0.125, 0.1324], ["Ge", 0.375, 0.375, 0.1324], ["Ge", 0.125, 0.625, 0.1324], ["Ge", 0.375, 0.875, 0.1324], ["Ge", 0.625, 0.125, 0.1324], ["Ge", 0.875, 0.375, 0.1324], ["Ge", 0.625, 0.625, 0.1324], ["Ge", 0.875, 0.875, 0.1324], ["Ge", 0.9946, 0.0002, 0.0874], ["Ge", 0.2544, 0.2514, 0.0858], ["Ge", 0.0001, 0.4954, 0.0866], ["Ge", 0.2476, 0.7509, 0.0898], ["Ge", 0.5015, 0.0026, 0.087], ["Ge", 0.7464, 0.2508, 0.0863], ["Ge", 0.5033, 0.4935, 0.0881], ["Ge", 0.7551, 0.7477, 0.0883], ["Ge", 0.1328, 0.3767, 0.0402], ["Ge", 0.371, 0.1193, 0.039], ["Ge", 0.1095, 0.8604, 0.0455], ["Ge", 0.3717, 0.6227, 0.0489], ["Ge", 0.5919, 0.3426, 0.0414], ["Ge", 0.8765, 0.1282, 0.0405], ["Ge", 0.6371, 0.8809, 0.0457], ["Ge", 0.8566, 0.604, 0.0429], ["Ge", 0.0185, 0.2409, 0.9967], ["Ge", 0.2113, 0.0042, 0.0046], ["Ge", 0.0007, 0.7125, 0.0029], ["Ge", 0.2452, 0.5239, 0.9983], ["Ge", 0.4952, 0.1827, 0.9775], ["Ge", 0.7372, 0.019, 0.9952], ["Ge", 0.4985, 0.7555, 0.0122], ["Ge", 0.7402, 0.4482, 0.0019], ["O", 0.5885, 0.9531, 0.7857], ["O", 0.8749, 0.3757, 0.7808], ["O", 0.8507, 0.6766, 0.5744], ["O", 0.4095, 0.4029, 0.5642], ["O", 0.8088, 0.0526, 0.6302], ["O", 0.7186, 0.6758, 0.9029], ["Ga", 0.8978, 0.7692, 0.8161], ["Ga", 0.258, 0.8428, 0.6298], ["Ga", 0.0317, 0.4054, 0.8089], ["Ga", 0.9105, 0.5033, 0.6819], ["O", 0.2332, 0.9697, 0.5384], ["O", 0.8147, 0.8276, 0.77], ["O", 0.4427, 0.0795, 0.936], ["Ga", 0.1173, 0.5269, 0.5992], ["Ga", 0.2222, 0.8673, 0.7407], ["O", 0.9531, 0.9321, 0.5658], ["Ga", 0.3202, 0.5006, 0.899], ["O", 0.6403, 0.619, 0.4568], ["Mg", 0.1502, 0.6696, 0.8347], ["Ga", 0.0492, 0.6073, 0.9227], ["Ga", 0.8304, 0.0456, 0.5733], ["Ga", 0.1288, 0.6306, 0.5077], ["Ga", 0.7949, 0.5628, 0.8737], ["O", 0.6875, 0.4454, 0.8644], ["Ga", 0.3207, 0.3458, 0.8056], ["O", 0.4018, 0.8911, 0.4708], ["O", 0.4096, 0.8485, 0.8938], ["Ga", 0.1276, 0.3523, 0.7249], ["O", 0.8474, 0.8087, 0.6662], ["O", 0.4836, 0.5633, 0.8927], ["O", 0.5616, 0.3461, 0.7199], ["O", 0.8873, 0.1876, 0.5548], ["O", 0.4259, 0.0768, 0.8481], ["Ga", 0.4199, 0.7079, 0.8639], ["O", 0.4269, 0.5459, 0.7017], ["Ga", 0.8457, 0.5257, 0.5994], ["Ga", 0.5931, 0.1113, 0.8349], ["O", 0.0871, 0.8163, 0.6238], ["O", 0.037, 0.2214, 0.7203], ["Mg", 0.9088, 0.1589, 0.6683], ["O", 0.5491, 0.695, 0.8288], ["O", 0.4925, 0.0974, 0.7056], ["Ga", 0.7468, 0.9783, 0.7666], ["O", 0.2641, 0.1326, 0.6882], ["Ga", 0.5595, 0.4741, 0.5425], ["O", 0.3571, 0.8237, 0.8155], ["Ga", 0.7381, 0.9272, 0.6564], ["O", 0.7853, 0.242, 0.9096], ["O", 0.1267, 0.1291, 0.4584], ["O", 0.7951, 0.7594, 0.4892], ["O", 0.3647, 0.9529, 0.7447], ["O", 0.5615, 0.105, 0.4683], ["Ga", 0.9823, 0.775, 0.5827], ["Ga", 0.1394, 0.3206, 0.8945], ["Ga", 0.4779, 0.2706, 0.5936], ["O", 0.134, 0.6148, 0.4487], ["O", 0.3102, 0.2156, 0.6136], ["O", 0.8685, 0.3695, 0.9854], ["O", 0.0267, 0.2775, 0.9404], ["O", 0.5347, 0.1319, 0.6249], ["Ga", 0.0216, 0.2678, 0.5768], ["Ga", 0.8581, 0.7558, 0.72], ["O", 0.8343, 0.5942, 0.7242], ["O", 0.3153, 0.76, 0.5784], ["O", 0.7265, 0.5038, 0.5408], ["O", 0.6513, 0.1778, 0.7795], ["O", 0.3196, 0.3507, 0.8639], ["O", 0.1414, 0.386, 0.57], ["O", 0.9853, 0.0304, 0.8993], ["O", 0.779, 0.971, 0.9436], ["O", 0.9684, 0.5677, 0.4962], ["Ga", 0.3461, 0.5974, 0.573], ["Ga", 0.3437, 0.8578, 0.5242], ["O", 0.1545, 0.4782, 0.9085], ["O", 0.2268, 0.9548, 0.951], ["Ga", 0.045, 0.8768, 0.8689], ["O", 0.905, 0.397, 0.5712], ["O", 0.8393, 0.6149, 0.8206], ["O", 0.0561, 0.8076, 0.8121], ["O", 0.3302, 0.9889, 0.6172], ["Mg", 0.6597, 0.3474, 0.6694], ["O", 0.5506, 0.2494, 0.8622], ["O", 0.2585, 0.7082, 0.7391], ["Ga", 0.8009, 0.2411, 0.7564], ["O", 0.1062, 0.1085, 0.9817], ["O", 0.2394, 0.3658, 0.682], ["Ga", 0.5069, 0.8054, 0.792], ["Ga", 0.5526, 0.0096, 0.585], ["O", 0.68, 0.4571, 0.9481], ["Ga", 0.5958, 0.166, 0.5181], ["O", 0.0208, 0.7624, 0.7205], ["Ga", 0.5262, 0.9471, 0.727], ["O", 0.4986, 0.3715, 0.6403], ["Mg", 0.1017, 0.6249, 0.7436], ["O", 0.2344, 0.1919, 0.9076], ["O", 0.9416, 0.7301, 0.9527], ["Ga", 0.8241, 0.0761, 0.8981], ["O", 0.5085, 0.6177, 0.5764], ["O", 0.7885, 0.257, 0.7001], ["O", 0.4954, 0.2922, 0.9363], ["O", 0.989, 0.9648, 0.4868], ["O", 0.728, 0.0462, 0.8537], ["Mg", 0.5577, 0.5182, 0.8318], ["O", 0.4863, 0.8834, 0.5557], ["O", 0.2633, 0.5464, 0.5262], ["O", 0.9695, 0.0067, 0.6934], ["Ga", 0.3972, 0.0993, 0.6547], ["Ga", 0.1868, 0.2343, 0.6513], ["O", 0.4935, 0.4626, 0.4909], ["O", 0.428, 0.4571, 0.793], ["O", 0.6404, 0.5246, 0.7754], ["O", 0.1988, 0.8876, 0.6841], ["Ga", 0.3881, 0.9271, 0.9421], ["O", 0.2951, 0.6108, 0.8569], ["O", 0.6201, 0.3077, 0.5594], ["O", 0.281, 0.2815, 0.491], ["O", 0.0349, 0.2385, 0.6343], ["Ga", 0.4034, 0.2033, 0.891], ["O", 0.0859, 0.656, 0.5632], ["Ga", 0.291, 0.0981, 0.7435], ["O", 0.0699, 0.5575, 0.7988], ["Ga", 0.3335, 0.945, 0.8517], ["O", 0.3754, 0.2144, 0.7718], ["Ga", 0.4939, 0.7745, 0.6002], ["O", 0.8757, 0.3905, 0.4589], ["O", 0.9182, 0.5067, 0.906], ["O", 0.6087, 0.8848, 0.6232], ["O", 0.3419, 0.503, 0.9569], ["O", 0.1834, 0.9701, 0.8696], ["O", 0.1156, 0.6131, 0.9795], ["O", 0.4467, 0.1405, 0.5517], ["O", 0.9882, 0.5497, 0.6327], ["Ga", 0.7979, 0.5217, 0.775], ["Ga", 0.2742, 0.385, 0.532], ["Ga", 0.5245, 0.2114, 0.7452], ["O", 0.2719, 0.5422, 0.622], ["Ga", 0.8217, 0.6258, 0.518], ["O", 0.1559, 0.0137, 0.7624], ["Mg", 0.8135, 0.8082, 0.9213], ["O", 0.8813, 0.8413, 0.8663], ["Ga", 0.6013, 0.5944, 0.9307], ["Ga", 0.5131, 0.4792, 0.7454], ["O", 0.7786, 0.4684, 0.6488], ["Ga", 0.034, 0.8674, 0.6752], ["Ga", 0.017, 0.0733, 0.7422], ["O", 0.4009, 0.8636, 0.9925], ["Ga", 0.1362, 0.0653, 0.9191], ["O", 0.3985, 0.766, 0.652], ["O", 0.5823, 0.6971, 0.9719], ["Ga", 0.8895, 0.3572, 0.9278], ["O", 0.6874, 0.9566, 0.7112], ["O", 0.8686, 0.0906, 0.7688], ["O", 0.7247, 0.2544, 0.4932], ["O", 0.1729, 0.3465, 0.7801], ["Ga", 0.0739, 0.0112, 0.5311], ["O", 0.513, 0.778, 0.7344], ["O", 0.6787, 0.0542, 0.5516], ["O", 0.6441, 0.1389, 0.982], ["O", 0.0413, 0.483, 0.7143], ["Ga", 0.3671, 0.4493, 0.6582], ["Ga", 0.7857, 0.3265, 0.5407], ["O", 0.0947, 0.7258, 0.8885], ["Ga", 0.2871, 0.0961, 0.5701], ["O", 0.1252, 0.1461, 0.559], ["Ga", 0.3916, 0.7046, 0.7049], ["Ga", 0.64, 0.327, 0.903], ["O", 0.2281, 0.7642, 0.4948], ["O", 0.0285, 0.314, 0.8539]]}, "definitions": "The barrier for holes is the channel's valence edge less the insulator's, and that for electrons is the insulator's conduction edge less the channel's. By our own rule, the glass's valence edge passes over one filled level for every 20 anions, which in oxides usually puts it 0.2 to 0.7 eV under the highest, and with nitrogen can put it further. Its conduction edge passes over up to as many empty levels that are spread over fewer than ten atoms.", "run_times": ["r²SCAN and HSE06 on the channel's crystal in our DFT code (8 atoms): 44 s on 16 vCPUs (Intel Xeon).", "melt, quench and vibrations of the glass with PET-MAD, 6 runs (125 atoms): 1,055 to 1,255 s each on 4 vCPUs (Intel Xeon).", "r²SCAN relaxation of the glass in our DFT code, 6 runs (125 atoms): 165 to 654 s each on 16 vCPUs (AMD EPYC, Intel Xeon).", "levels of the glass in our DFT code, once with HSE06 and twice with dielectric-dependent PBE0, 6 runs (125 atoms): 412 to 789 s each on 16 vCPUs (AMD EPYC, Intel Xeon).", "melt and quench of the insulator on the channel with PET-MAD, 10 runs (256 atoms): 844 to 1,543 s each on 16 vCPUs (AMD EPYC, Intel Xeon).", "r²SCAN relaxation of the stack in our DFT code, 10 runs (256 atoms): 254 to 946 s each on 16 vCPUs (AMD EPYC, Intel Xeon)."]}